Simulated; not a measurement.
{"formula": "ZnAlPS", "space_group": "R3m", "property": "lattice thermal conductivity", "of": {"temperature_K": 600}, "method": {"name": "the phonons' Boltzmann equation with three-phonon, four-phonon and isotope scattering, and wave-like tunnelling between branches, on forces from r²SCAN", "program": "The DFT code, phono3py 4.13 and FourPhonon 1.3, with our own scripts for the force constants", "known_error": "In our test of r²SCAN near 300 K on 44 crystals that are bonded in three dimensions, it lay typically 13% above single crystals' measured values and 50% above polycrystals', and one in ten was off by a factor of 2."}, "notes": ["The crystal is taken as perfectly ordered, and any mixing of its elements on one kind of site, as in a solid solution, would usually lower the conductivity, and greatly if their masses differ widely.", "The conductivity is a mean over directions, for the perfect lattice as it is at 0 K, whether or not that survives to this temperature.", "The force constants were fitted to the forces in 150 randomly displaced supercells, with Born charges found by perturbation theory with r²SCAN.", "The strongest bonds set the cubic forces' share, which says little of a loosely held atom.", "The carriers' medians are weighted by the heat that each mode carries, and that of the free path needn't be the product of the other two. These medians follow whichever modes still carry the heat, so more scattering can raise them.", "Branches are counted from the lowest at each wavevector.", "The phonons' mesh has 3,249 wavevectors, and a listed mode's share of the heat is that of all its equivalent wavevectors together. The modes nearest Γ also stand for the longer waves that the mesh misses, so their shares, and those of the lowest frequencies, depend on the mesh. The four-phonon rates are sampled at random, so the lifetime and share of a mode that is scattered mostly that way can be far off.", "Tunnelling between branches is in the conductivity, and is left out of the shares of the heat and of the medians.", "The grains' walls are taken to scatter every phonon. The values by axis within one grain have the bulk crystal's tunnelling.", "Wavevectors q are in the reciprocal axes of the conventional cell.", "The remaining notes are on the crystal's structure and ground state.", "The gap in r²SCAN is typically 20 to 30% too narrow, by our tests."], "structure": {"cell": {"a": 3.847, "c": 18.768}, "sites": [["Zn", "3a", 0, 0, 0], ["Al", "3a", 0, 0, 0.4977], ["P", "3a", 0, 0, 0.1243], ["S", "3a", 0, 0, 0.6207]], "relaxed_in": "r²SCAN", "starting_structure": "a calculated one, made by putting other elements into a structure from the Materials Project or the Crystallography Open Database and relaxing it with the learned potential PET-OMat"}, "values": {"conductivity_W_per_m_K": 9.6, "conductivity_by_axis_W_per_m_K": {"a": 10, "b": 10, "c": 8.5}, "isotopically_pure_conductivity_W_per_m_K": 9.7, "conductivity_in_100_nm_grains_W_per_m_K": 5.4, "conductivity_by_axis_within_one_100_nm_grain_W_per_m_K": {"a": 6.2, "b": 6.2, "c": 3.8}, "frequency_below_which_heat_is_carried_in_100_nm_grains_cm-1": {"50%": 97, "90%": 214}, "percent_of_heat_by_the_lowest_three_branches_in_100_nm_grains": 60, "lattice_thermal_diffusivity_mm2_per_s": 4.8, "isochoric_heat_capacity_MJ_per_m3_K": 1.99, "heat_carriers": {"median_free_path_nm": 58, "median_speed_km_per_s": 3.3, "median_lifetime_ps": 16, "percent_of_heat_capacity_that_carries_half_the_heat": 0.7}, "frequency_below_which_heat_is_carried_cm-1": {"50%": 56, "90%": 170}, "percent_of_heat_by_frequency_cm-1": {"0 to 25": 15, "25 to 50": 29, "50 to 75": 15, "75 to 100": 12, "100 to 125": 7, "125 to 150": 6, "150 to 175": 6, "175 to 200": 3, "200 to 225": 1, "225 to 250": 1, "over 250": 5}, "percent_of_heat_by_branch": {"1": 29, "2": 27, "3": 20, "4": 11, "5": 7, "6": 1, "7 to 12": 4}, "modes_that_carry_the_most_heat": [{"branch": 2, "at": "q = (1/19, 0, 0)", "equivalent_wavevectors": 6, "frequency_cm-1": 20, "speed_km_per_s": 3.7, "lifetime_ps": 220, "percent_of_heat": 5.1}, {"branch": 1, "at": "q = (1/19, 0, 0)", "equivalent_wavevectors": 6, "frequency_cm-1": 18, "speed_km_per_s": 3.6, "lifetime_ps": 220, "percent_of_heat": 4.8}, {"branch": 3, "at": "q = (1/19, 0, 0)", "equivalent_wavevectors": 6, "frequency_cm-1": 35, "speed_km_per_s": 6.5, "lifetime_ps": 49, "percent_of_heat": 3.5}, {"branch": 1, "at": "q = (1/19, 0, 1/3)", "equivalent_wavevectors": 6, "frequency_cm-1": 30, "speed_km_per_s": 3.7, "lifetime_ps": 130, "percent_of_heat": 2.9}, {"branch": 3, "at": "q = (0, 0, 1/3)", "equivalent_wavevectors": 2, "frequency_cm-1": 43, "speed_km_per_s": 7.1, "lifetime_ps": 78, "percent_of_heat": 2.9}, {"branch": 1, "at": "q = (0, 1/19, 1/3)", "equivalent_wavevectors": 6, "frequency_cm-1": 24, "speed_km_per_s": 2.9, "lifetime_ps": 210, "percent_of_heat": 2.9}, {"branch": 3, "at": "q = (1/19, 0, 1/3)", "equivalent_wavevectors": 6, "frequency_cm-1": 49, "speed_km_per_s": 6.2, "lifetime_ps": 42, "percent_of_heat": 2.6}, {"branch": 2, "at": "q = (1/19, 1/19, 1/3)", "equivalent_wavevectors": 12, "frequency_cm-1": 40, "speed_km_per_s": 3.5, "lifetime_ps": 59, "percent_of_heat": 1.9}], "heat_capacity_weighted_anharmonic_linewidth_percent_of_frequency": 2.0, "cubic_forces_at_classical_thermal_displacements_percent_of_harmonic": 25, "four_phonon_percent_of_heat_carrying_phonons_scattering": 16, "tunnelling_percent_of_conductivity": 1}, "ground_state": {"method": "r²SCAN", "program": "dft", "energy_above_hull_meV_per_atom": 0, "magnetic_order": "none"}, "notes_on_the_results": {"notes": ["The conductivity would be 20% higher without four-phonon scattering, and 2% lower in the relaxation-time approximation.", "Our own correction for the longest sound waves, which phono3py's mesh samples poorly, gives 13% of the conductivity.", "By the fitted force constants, the lowest optical mode at Γ is 92 cm⁻¹, moving the atoms mostly perpendicular to c, with 33% of its kinetic energy on Zn, 33% on P and 29% on Al; and the lowest mode of the waves that double the cell, at q = (0, 0, 3/2), is 62 cm⁻¹, moving the atoms mostly perpendicular to c, with 75% of its kinetic energy on Zn and 24% on S.", "A separate calculation of its harmonic spectrum, by frozen waves, found no imaginary mode at its own wavevectors."]}, "run_times": {"this_property": ["Drawing of randomly displaced supercells: 2 s on 4 vCPUs (AMD EPYC).", "r²SCAN single point, 14 runs: from 8 s to 11 s (both of those: 32 atoms, 18 k-points) on 16 vCPUs (AMD EPYC), summing to 2.1 min.", "r²SCAN single point, 140 runs: from 8 s (16 atoms, 20 k-points) to 19 s (32 atoms, 12 k-points) on 4 vCPUs (AMD EPYC), summing to 30 min.", "r²SCAN DFPT permittivity and Born charges with their ground state (4 atoms, 196 k-points, further k-points of its own for the field's response): 19 s on 4 vCPUs (AMD EPYC).", "phono3py and FourPhonon, phonon Boltzmann transport with three-phonon scattering and randomly sampled four-phonon processes, after a fit of force constants to given forces (4 atoms, 3,249 three-phonon q-points): 1.9 min on 16 vCPUs (AMD EPYC).", "Together these used 3.1 vCPU-hours."]}}